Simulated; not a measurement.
{"formula": "CoRuSb4", "space_group": "P2/m", "property": "Bader charges", "method": {"name": "r²SCAN, with Bader's analysis of the density", "program": "our DFT code", "known_error": "In our tests on over 100 crystals, our DFT code's and VASP's mean charges of an element differed by 0.01 e in the median, and by about 0.3 e at most, in perchlorates, where our DFT code's match a calculation with all the electrons."}, "notes": ["A Bader charge is not an oxidation state: in a salt it's usually smaller, and in an alloy it also counts how the atoms share the space.", "Our own script averages the atoms' charges, and gives any maximum of the density on a bond between two like atoms of a non-metal or metalloid to those atoms.", "The values leave out spin–orbit coupling.", "The remaining notes are on the crystal's structure and ground state.", "r²SCAN puts the magnetic metals Cr, Fe and Co too low in energy beside many of their compounds, so one that has been made can seem unstable, most of all where that element is among its competing phases.", "The ground state's two gaps alone don't show whether spin–orbit coupling has inverted the bands.", "r²SCAN can choose the wrong magnetic order, or give one to a crystal that really has none."], "caution": "The crystal's structure or ground state is in some doubt; see the notes after the results.", "structure": {"cell": {"a": 5.803, "b": 3.277, "c": 6.558, "beta": 90.14}, "sites": [["Ru", "1a", 0, 0, 0], ["Co", "1h", 0.5, 0.5, 0.5], ["Sb", "2m", 0.1981, 0, 0.3646], ["Sb", "2n", 0.3177, 0.5, 0.852]], "relaxed_in": "r²SCAN", "starting_structure": "a guess, made by putting other elements into a known structure and scaling its cell"}, "values": {"mean_charges_e": {"Co": -0.18, "Ru": -0.4, "Sb": 0.14}, "mean_basin_volumes_Å3": {"Ru": 18.4, "Co": 13.2, "Sb": 23.3}}, "ground_state": {"method": "r²SCAN", "program": "our DFT code", "energy_above_hull_meV_per_atom": 31, "magnetic_order": "antiferromagnetic"}, "notes_on_the_results": {"notes": ["The remaining notes are on the crystal's structure and ground state.", "In r²SCAN, a gap as narrow as this crystal's is often half the real one, or less."]}, "run_times": {"this_property": ["Our DFT code, r²SCAN single point with Bader charges (12 atoms, 405 k-points, spin-polarised): 63 s on 16 vCPUs (AMD EPYC)."]}}